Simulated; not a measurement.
{"formula": "CsAuCl2", "space_group": "R-3m", "property": "Bader charges", "method": {"name": "r²SCAN+rVV10, with Bader's analysis of the density", "program": "our DFT code", "known_error": "In our tests on over 100 crystals, our DFT code's and VASP's mean charges of an element differed by 0.01 e in the median, and by about 0.3 e at most, in perchlorates, where our DFT code's match a calculation with all the electrons."}, "notes": ["A Bader charge is not an oxidation state: in a salt it's usually smaller, and in an alloy it also counts how the atoms share the space.", "Our own script averages the atoms' charges, and gives any maximum of the density on a bond between two like atoms of a non-metal or metalloid to those atoms.", "The values leave out spin–orbit coupling.", "The remaining notes are on the crystal's structure and ground state.", "In our tests on compounds of Rh, Ir, Pd, Pt or Au with oxygen or a halogen, the gap in r²SCAN+rVV10 was typically 30 to 50% narrower than HSE06's, which may itself be too wide.", "With spin–orbit coupling a gap in r²SCAN+rVV10 is usually too narrow, so it needn't be nearer the real one than the gap without."], "values": {"mean_charges_e": {"Cs": 0.89, "Au": 0.26, "Cl": -0.57}, "mean_basin_volumes_Å3": {"Cs": 38.8, "Au": 36.5, "Cl": 33.6}}, "structure": {"cell": {"a": 5.621, "c": 20.693}, "sites": [["Cs", "3a", 0, 0, 0], ["Au", "3b", 0, 0, 0.5], ["Cl", "6c", 0, 0, 0.3905]], "relaxed_in": "r²SCAN+rVV10", "starting_structure": "a calculated one from the Alexandria database"}, "ground_state": {"method": "r²SCAN+rVV10", "program": "our DFT code", "energy_above_hull_meV_per_atom": 167, "magnetic_order": "none"}, "notes_on_the_results": {"notes": ["The basins leave out 24% of the cell, where the density is under 0.001 electrons per bohr³."]}, "run_times": {"this_property": ["Our DFT code, r²SCAN+rVV10 single point with Bader charges (4 atoms, 245 k-points): 23 s on 4 vCPUs (Intel Xeon)."]}}